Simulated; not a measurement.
{"formula": "Sc2Ir5B4", "space_group": "Fmmm", "property": "optical response and colour of a metal", "method": {"name": "r²SCAN", "program": "dft", "known_error": "In our tests on 21 metals, its reflectance near 633 nm missed the measured one by 4 percentage points in the median, but by 19 to 28 in copper, TiN and AuAl₂, and in an earlier test by 38 in VN."}, "notes": ["The spectrum is that of independent particles, without local fields or spin–orbit coupling. The free electrons' damping isn't calculated, but taken as 0.1 eV. The transitions between bands are smeared by 0.1 eV, and their lifetimes, which would smooth peaks and dips, are left out.", "A reflectance is a flat surface's at normal incidence, and the colour is that of its mirror reflection in daylight. They and ε are means over polarisations. The film is free-standing and has that mean ε, and the sunlight is AM1.5G. The sphere is far smaller than the wavelength, and a value for a range is a mean over photon energy.", "The lowest plasmon is taken as the first energy at which ε₁ rises through zero with an ε₂ under 2, or under 5 if that zero is sharp. The strongest peak of energy loss can lie far higher. Over 8 eV ε₁ often grazes zero, so the plasmon can be many eV wide, and another zero could have counted. Its energy hasn't been tested against measurement."], "values": {"unscreened_plasma_energy_of_free_electrons_eV": 3.4, "least_unscreened_plasma_energy_over_polarisations_eV": 2.99, "polarisation_of_plasmon_and_onset": "along b", "lowest_plasmon_eV": 16.14, "interband_onset_eV": null, "reflectance_percent": {"450 nm": 49, "550 nm": 52, "633 nm": 52, "650 nm": 51}, "permittivity_at_633_nm": {"ε1": 13, "ε2": 25}, "interband_ε2": {"0.5 eV": 15, "0.75 eV": 12, "1 eV": 25, "1.25 eV": 21, "1.5 eV": 19, "2 eV": 26, "3 eV": 15, "5 eV": 9.6}, "colour_CIELAB": {"L*": 77, "a*": 1, "b*": 3, "C*": 3}, "sunlight_absorbed_by_an_opaque_piece_percent": 50, "daylight_through_a_10_nm_film_percent": 20, "width_of_hyperbolic_range_eV": 0.0, "absorption_of_a_small_sphere_in_water_um2_per_um3": {"400 to 700 nm": 12, "700 to 1350 nm": 4.1}, "mean_interband_ε2_from_800_to_2500_nm": 19}, "structure": {"cell": {"a": 5.411, "b": 9.439, "c": 11.304}, "sites": [["Sc", "8i", 0, 0, 0.3644], ["Ir", "4a", 0, 0, 0], ["Ir", "8e", 0.25, 0.25, 0], ["Ir", "8f", 0.25, 0.25, 0.25], ["B", "16m", 0, 0.151, 0.1361]], "relaxed_in": "r²SCAN", "starting_structure": "a calculated one, made by putting other elements into a structure from the Materials Project or the Crystallography Open Database and relaxing it with the learned potential PET-OMat"}, "ground_state": {"method": "r²SCAN", "program": "dft", "energy_above_hull_meV_per_atom": 53, "magnetic_order": "none"}, "notes_on_the_results": {"notes": ["The free electrons' plasma energy is 3.40 eV (3.0 along a, 3.9 along b and 3.3 along c). The plasmon is given for light polarised along b, where the crystal conducts best. That polarisation's ε₁ first rises through zero at 0.70 eV, but with an ε₂ of 11 that is too damped to count as a plasmon. The lowest zero that is sharp, or has little loss, is the plasmon at 16.14 eV.", "Up to 8 eV, the mean ε₂ of the transitions between bands has local peaks of 27 at 1.1 eV and 26 at 2.0 eV. For light polarised along b, the ε₂ of the transitions between bands is already over 1 at 0.3 eV, the lowest energy that is looked at, so no onset is given. A clear window, in which it stays under 1 just above the plasmon, is looked for only where the plasmon lies under 5 eV.", "The absorption of a small sphere of it in water has no strong, clear peak between 0.5 and 5 eV, but rises to 45 μm² per μm³ by 5 eV. The sphere's plasmon needs ε₁ near −3.5 and a small ε₂.", "From 6.01 eV to 7.95 eV, ε₁ is negative for one polarisation and positive for another, and that is the widest of several such stretches. But to count as hyperbolic it has to be larger in size than ε₂ in both, and no such range is 0.05 eV wide. Within that stretch it comes nearest at 7.20 eV, where ε is 0.06 + 6.9i along a, 2.2 + 7.3i along b and −2.5 + 8.2i along c."]}, "run_times": {"this_property": ["r²SCAN single point with independent-particle optics (11 atoms, 8×8×8 k-mesh, 142 bands, k·p interpolation between the k-points): 2.1 min on 4 vCPUs (AMD EPYC)."]}}